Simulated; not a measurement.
{"formula": "ZrCoP", "space_group": "P6_3/mmc", "property": "optical response and colour of a metal", "method": {"name": "r²SCAN", "program": "dft", "known_error": "In our tests on 21 metals, its reflectance near 633 nm missed the measured one by 4 percentage points in the median, but by 19 to 28 in copper, TiN and AuAl₂, and in an earlier test by 38 in VN."}, "notes": ["The spectrum is that of independent particles, without local fields or spin–orbit coupling. The free electrons' damping isn't calculated, but taken as 0.1 eV. The transitions between bands are smeared by 0.1 eV, and their lifetimes, which would smooth peaks and dips, are left out.", "A reflectance is a flat surface's at normal incidence, and the colour is that of its mirror reflection in daylight. They and ε are means over polarisations. The film is free-standing and has that mean ε, and the sunlight is AM1.5G. The sphere is far smaller than the wavelength, and a value for a range is a mean over photon energy. The dip is the lowest clear local minimum from 390 to 750 nm, and its place is only rough.", "The lowest plasmon is taken as the first energy at which ε₁ rises through zero with an ε₂ under 2, or under 5 if that zero is sharp. The strongest peak of energy loss can lie far higher. Over 8 eV ε₁ often grazes zero, so the plasmon can be many eV wide, and another zero could have counted. Its energy hasn't been tested against measurement.", "The remaining notes are on the crystal's structure and ground state.", "r²SCAN puts the magnetic metals Cr, Fe and Co too low in energy beside many of their compounds, so one that has been made can seem unstable, most of all where that element is among its competing phases."], "caution": "The crystal's structure or ground state is in some doubt; see the notes after the results.", "values": {"unscreened_plasma_energy_of_free_electrons_eV": 4.26, "least_unscreened_plasma_energy_over_polarisations_eV": 3.64, "polarisation_of_plasmon_and_onset": "across c", "lowest_plasmon_eV": 19.74, "interband_onset_eV": null, "reflectance_percent": {"450 nm": 39, "550 nm": 43, "633 nm": 45, "650 nm": 46}, "permittivity_at_633_nm": {"ε1": 1.2, "ε2": 14}, "dip_in_reflectance": {"wavelength_nm": 400, "reflectance_percent": 34}, "interband_ε2": {"0.5 eV": 38, "0.75 eV": 30, "1 eV": 25, "1.25 eV": 24, "1.5 eV": 20, "2 eV": 14, "3 eV": 8.4, "5 eV": 12}, "colour_CIELAB": {"L*": 71, "a*": 3, "b*": 6, "C*": 6}, "sunlight_absorbed_by_an_opaque_piece_percent": 49, "daylight_through_a_10_nm_film_percent": 36, "width_of_hyperbolic_range_eV": 0.0, "absorption_of_a_small_sphere_in_water_um2_per_um3": {"400 to 700 nm": 17, "700 to 1350 nm": 6.8}, "mean_interband_ε2_from_800_to_2500_nm": 27}, "structure": {"cell": {"a": 3.719, "c": 7.322}, "sites": [["Zr", "2a", 0, 0, 0], ["Co", "2c", "1/3", "2/3", 0.25], ["P", "2d", "1/3", "2/3", 0.75]], "relaxed_in": "r²SCAN", "starting_structure": "a calculated one from the Open Quantum Materials Database"}, "ground_state": {"method": "r²SCAN", "program": "dft", "energy_above_hull_meV_per_atom": 55, "magnetic_order": "none"}, "notes_on_the_results": {"notes": ["The free electrons' plasma energy is 4.26 eV (4.5 across c and 3.6 along c). The plasmon is given for light polarised across c, where the crystal conducts best. That polarisation's ε₁ first rises through zero at 1.85 eV, but with an ε₂ of 11 that is too damped to count as a plasmon. The lowest zero that is sharp, or has little loss, is the plasmon at 19.74 eV.", "Up to 8 eV, the mean ε₂ of the transitions between bands has local peaks of 40 at 0.6 eV and 14 at 4.4 eV. For light polarised across c, the ε₂ of the transitions between bands is already over 1 at 0.3 eV, the lowest energy that is looked at, so no onset is given. A clear window, in which it stays under 1 just above the plasmon, is looked for only where the plasmon lies under 5 eV.", "At 633 nm, by axis, ε is 1.6 + 11i across c and 0.35 + 20i along c. Depending on the polarisation, it reflects 41% across c and 54% along c, a contrast of 12 points by the unrounded values.", "Between 0.5 and 5 eV, a small sphere of it in water absorbs with its most prominent peak at 2.86 eV, where its cross-section for each volume is 21 μm² per μm³ and ε is 0.37 + 9.8i for the polarisation that absorbs most. By 5 eV that cross-section has risen further, to 36. The sphere's plasmon needs ε₁ near −3.5 and a small ε₂.", "From 4.86 eV to 5.97 eV, ε₁ is negative for one polarisation and positive for another, and that is the widest of several such stretches. But to count as hyperbolic it has to be larger in size than ε₂ in both, and no such range is 0.05 eV wide. Within that stretch it comes nearest at 5.68 eV, where ε is −3.2 + 9.4i across c and 5.9 + 12i along c.", "The remaining notes are on the crystal's structure and ground state.", "The crystal lies 55 meV per atom above another structure of this formula, one from the Materials Project in space group Pnma."]}, "run_times": {"this_property": ["r²SCAN single point with independent-particle optics (6 atoms, 864 k-points, 83 bands, k·p interpolation between the k-points): 1.7 min on 4 vCPUs (Intel Xeon)."]}}